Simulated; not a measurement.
{"formula": "Cs2NaScBi2", "space_group": "Ibam", "property": "electric field gradients and quadrupole couplings", "method": {"name": "r²SCAN+rVV10", "program": "dft", "known_error": "In our tests on 74 crystals, 83 quadrupole couplings of various elements lay typically 10% from the measured ones, and within 25% four times in five, though small ones can be far off."}, "notes": ["The gradients are for atoms at rest. Vzz is the tensor's principal value of largest size. A coupling is the size of eQVzz/h, for the isotope's tabulated quadrupole moment Q (Stone, IAEA, INDC(NDS)-0833, 2021, and for Bi arXiv:2503.19488). The gradients are calculated with harder PAW data than usual, which can change the gradients at elements other than Bi by about a tenth.", "Spin–orbit coupling is left out, which can move the gradients at and beside Bi. In our tests it moved some heavy elements' by next to nothing, and Bi's in Bi₂Se₃ by over half.", "The remaining notes are on the crystal's structure and ground state.", "With spin–orbit coupling a gap in r²SCAN+rVV10 is usually too narrow, so it needn't be nearer the real one than the gap without."], "caution": "Some of these results are doubtful; see the notes after them.", "structure": {"cell": {"a": 7.522, "b": 17.432, "c": 7.4}, "sites": [["Cs", "8j", 0.2185, 0.1781, 0], ["Na", "4a", 0, 0, 0.25], ["Sc", "4b", 0.5, 0, 0.25], ["Bi", "8j", 0.2166, 0.4075, 0]], "relaxed_in": "r²SCAN+rVV10", "starting_structure": "a calculated one from the Alexandria database"}, "values": {"sites": {"Cs": {"Vzz_1e21_V_per_m2": -1.7, "asymmetry": 0.44, "isotope": "133Cs", "quadrupole_coupling_size_MHz": 0.141, "highest_NQR_line_MHz": 0.03}, "Na": {"Vzz_1e21_V_per_m2": -0.78, "asymmetry": 0.97, "isotope": "23Na", "quadrupole_coupling_size_MHz": 1.97, "highest_NQR_line_MHz": 1.13}, "Sc": {"Vzz_1e21_V_per_m2": -1.98, "asymmetry": 0.38, "isotope": "45Sc", "quadrupole_coupling_size_MHz": 10.5, "highest_NQR_line_MHz": 2.22}, "Bi": {"Vzz_1e21_V_per_m2": 20.5, "asymmetry": 0.15, "Vzz_axis": "at 87° to its shortest bond (to Sc)", "isotope": "209Bi", "quadrupole_coupling_size_MHz": 209, "highest_NQR_line_MHz": 34.8}}}, "ground_state": {"method": "r²SCAN+rVV10", "program": "dft", "energy_above_hull_meV_per_atom": 0, "magnetic_order": "none"}, "notes_on_the_results": {"notes": ["Among the atoms of Bi, Vzz lies along 2 different directions.", "By Löwdin's projections, Bi's p orbital along the axis of Vzz holds 1.38 electrons, and the two across it 1.39 each on average. These counts move charge from anions to cations, so they compare only between sites with like neighbours, and to about 0.03 electron. In our tests an imbalance of under 0.2 electron followed the gradient poorly.", "Where the asymmetry is near 1, Vzz's sign and axis say little.", "The remaining notes are on the crystal's structure and ground state.", "Spin–orbit coupling narrows the gap in r²SCAN+rVV10 little, if at all. In our tests on such compounds of Pb, Bi or Po, that gap was typically 20 to 30% narrower than HSE06's, which may itself be too wide."]}, "run_times": {"this_property": ["r²SCAN+rVV10 single point with electric field gradients (12 atoms, 75 k-points, 800 eV cutoff): 1.9 min on 4 vCPUs (Intel Xeon).", "r²SCAN+rVV10 single point (12 atoms, 75 k-points): 46 s on 4 vCPUs (Intel Xeon).", "Together these used 11 vCPU-minutes."]}}